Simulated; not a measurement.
{"formula": "TiSnSb", "space_group": "Fddd", "property": "a calculation that gave no result", "of": {"calculation": "a search for hops in a learned potential", "settings": {"ion": "Sn", "by": "vacancy"}}, "method": {"name": "a search for hops in a learned potential, for the crystal as relaxed in r²SCAN", "program": "UPET 0.3.1, and the DFT code"}, "notes": ["The remaining notes are on the crystal's structure and ground state.", "r²SCAN puts grey tin, the reference for Sn, about 0.1 eV per atom too far below white tin, the metal (against the real difference in Mehl et al., arXiv:2010.07168). So a metal's formation energy can be about 0.1 eV too high for each Sn atom, as our fit to measured intermetallics also finds, with a wide scatter. That changes its energy above the hull only where elemental Sn is a competing phase."], "structure": {"origin_choice": 2, "cell": {"a": 5.473, "b": 9.809, "c": 19.508}, "sites": [["Ti", "16g", 0.125, 0.125, 0.2514], ["Sn", "16f", 0.125, 0.2917, 0.125], ["Sb", "16g", 0.125, 0.125, 0.548]], "relaxed_in": "r²SCAN", "starting_structure": "a measured one from the Crystallography Open Database"}, "ground_state": {"method": "r²SCAN", "program": "dft", "energy_above_hull_meV_per_atom": 49, "magnetic_order": "none"}, "notes_on_the_results": {"notes": ["No barrier is given for Sn by vacancies in all three directions, since the lowest path that was found between Sn's own sites needs a hop of 5.63 Å, while Ti's lie 2.89 Å from them, so that a cycle of jumps through those, which isn't tried, may be lower. So DFT had no sound path to calculate. The search ran in the learned potential PET-MAD, in a supercell of 96 atoms that repeats every 10.9 Å, with the crystal's lattice held. The vacancy and its saddles were then relaxed again in a cell of 288 atoms (19.1 Å), whose energies are given. Energies are counted from the vacancy's lowest form. The hops are one of 3.19 Å in the ab plane, with its saddle at 0.57 eV; one of 3.27 Å along b, at 0.92 eV; one of 5.63 Å along ⟨111⟩, at 3.48 eV; one of 5.13 Å, at 4.24 eV. As the potential relaxes them, without DFT, the hops that it followed to a saddle cross the crystal in all three directions at 3.48 eV, which fails a check and may be far off. That figure doesn't count as a value. Every barrier, place, length and energy here, but the perfect crystal's, comes from structures that the learned potential relaxed and DFT didn't. In the supercell the potential has 0.58 eV for the saddle that limits its own easiest path, and on the same structures, with no atom moved, a second potential, PET-OMat, has 0.58 eV."]}, "run_times": {"this_calculation": ["The learned potential PET-MAD, relaxations and nudged elastic bands for a vacancy's hops, then single points of the smaller cell in PET-OMat (95 atoms, at least 4 paths, minima and saddles relaxed again with 287 atoms): 17 min on 16 vCPUs (AMD EPYC)."]}}